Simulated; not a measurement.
{"formula": "C10H14B2Cl4CuN2O4", "space_group": "P-1", "property": "electric field gradients and quadrupole couplings", "method": {"name": "r²SCAN+rVV10", "program": "dft", "known_error": "In our tests on 74 crystals, none a known magnet or with a U, 83 quadrupole couplings lay typically 10% from the measured ones, but small ones can be far off, and in four salts with nearly degenerate d orbitals Fe's Mössbauer splittings were mostly 1.6 to 3 times too large."}, "notes": ["The gradients are for atoms at rest. Vzz is the tensor's principal value of largest size. A coupling is the size of eQVzz/h, for the isotope's tabulated quadrupole moment Q (Stone, IAEA, INDC(NDS)-0833, 2021). A site's number counts its element's sites in the structure's order.", "The gradients are those of the magnetic state, whose order, uneven filling of the orbitals or slight distortion can give a site a gradient or an asymmetry that the structure's symmetry forbids. Where it makes a site's atoms differ, the largest is given. An NQR line leaves out the hyperfine field of that order, which would split it.", "Our tests had no ²H, and no ¹⁴N in a molecule. Where water or a CH₃, NH₃ or NH₄ group turns, a measured coupling is an average, and can be far smaller.", "The remaining notes are on the crystal's structure and ground state.", "r²SCAN binds monovalent Cu in halides too weakly against divalent Cu and the metal, by 0.3 to 0.5 eV for each Cu atom in our tests against measurement. So it makes the real CuCl, CuBr and CuI unstable, and halides with less Cu too stable.", "Without a U, the gap in r²SCAN+rVV10 of a compound with moments on an open d shell can be several times too narrow.", "r²SCAN+rVV10 can choose the wrong magnetic order, or give one to a crystal that really has none."], "caution": "The crystal's structure or ground state is in some doubt; see the notes after the results.", "values": {"sites": {"N1": {"Vzz_1e21_V_per_m2": 1.58, "asymmetry": 0.27, "isotope": "14N", "quadrupole_coupling_size_MHz": 0.783, "highest_NQR_line_MHz": 0.64}, "N2": {"Vzz_1e21_V_per_m2": 1.56, "asymmetry": 0.3, "isotope": "14N", "quadrupole_coupling_size_MHz": 0.773, "highest_NQR_line_MHz": 0.637}, "H1": {"Vzz_1e21_V_per_m2": 2.8, "asymmetry": 0.12, "isotope": "2H", "quadrupole_coupling_size_MHz": 0.193, "highest_NQR_line_MHz": 0.151}, "H2": {"Vzz_1e21_V_per_m2": 2.87, "asymmetry": 0.04, "isotope": "2H", "quadrupole_coupling_size_MHz": 0.198, "highest_NQR_line_MHz": 0.151}, "H3": {"Vzz_1e21_V_per_m2": 2.76, "asymmetry": 0.07, "isotope": "2H", "quadrupole_coupling_size_MHz": 0.191, "highest_NQR_line_MHz": 0.147}, "H4": {"Vzz_1e21_V_per_m2": 2.79, "asymmetry": 0.06, "isotope": "2H", "quadrupole_coupling_size_MHz": 0.193, "highest_NQR_line_MHz": 0.148}, "H5": {"Vzz_1e21_V_per_m2": 3.36, "asymmetry": 0.08, "isotope": "2H", "quadrupole_coupling_size_MHz": 0.232, "highest_NQR_line_MHz": 0.179}, "H6": {"Vzz_1e21_V_per_m2": 2.88, "asymmetry": 0.04, "isotope": "2H", "quadrupole_coupling_size_MHz": 0.199, "highest_NQR_line_MHz": 0.151}, "H7": {"Vzz_1e21_V_per_m2": 3.64, "asymmetry": 0.08, "isotope": "2H", "quadrupole_coupling_size_MHz": 0.251, "highest_NQR_line_MHz": 0.193}, "H8": {"Vzz_1e21_V_per_m2": 2.74, "asymmetry": 0.1, "isotope": "2H", "quadrupole_coupling_size_MHz": 0.19, "highest_NQR_line_MHz": 0.147}, "H9": {"Vzz_1e21_V_per_m2": 2.79, "asymmetry": 0.06, "isotope": "2H", "quadrupole_coupling_size_MHz": 0.193, "highest_NQR_line_MHz": 0.147}, "H10": {"Vzz_1e21_V_per_m2": 2.72, "asymmetry": 0.07, "isotope": "2H", "quadrupole_coupling_size_MHz": 0.188, "highest_NQR_line_MHz": 0.144}, "H11": {"Vzz_1e21_V_per_m2": 2.72, "asymmetry": 0.06, "isotope": "2H", "quadrupole_coupling_size_MHz": 0.188, "highest_NQR_line_MHz": 0.144}, "H12": {"Vzz_1e21_V_per_m2": 3.38, "asymmetry": 0.08, "isotope": "2H", "quadrupole_coupling_size_MHz": 0.234, "highest_NQR_line_MHz": 0.18}, "H13": {"Vzz_1e21_V_per_m2": 2.72, "asymmetry": 0.06, "isotope": "2H", "quadrupole_coupling_size_MHz": 0.188, "highest_NQR_line_MHz": 0.144}, "H14": {"Vzz_1e21_V_per_m2": 3.58, "asymmetry": 0.08, "isotope": "2H", "quadrupole_coupling_size_MHz": 0.247, "highest_NQR_line_MHz": 0.19}, "Cu": {"Vzz_1e21_V_per_m2": -13.1, "asymmetry": 0.12, "Vzz_axis": "at 87° to its shortest bond (to Cl)", "isotope": "63Cu", "quadrupole_coupling_size_MHz": 69.9, "highest_NQR_line_MHz": 35.0}, "B1": {"Vzz_1e21_V_per_m2": 3.0, "asymmetry": 0.28, "isotope": "11B", "quadrupole_coupling_size_MHz": 2.95, "highest_NQR_line_MHz": 1.49}, "B2": {"Vzz_1e21_V_per_m2": 3.0, "asymmetry": 0.28, "isotope": "11B", "quadrupole_coupling_size_MHz": 2.94, "highest_NQR_line_MHz": 1.49}, "C1": {"Vzz_1e21_V_per_m2": 3.32, "asymmetry": 0.18}, "C2": {"Vzz_1e21_V_per_m2": -3.44, "asymmetry": 0.76}, "C3": {"Vzz_1e21_V_per_m2": 4.96, "asymmetry": 0.38}, "C4": {"Vzz_1e21_V_per_m2": -3.59, "asymmetry": 0.77}, "C5": {"Vzz_1e21_V_per_m2": -3.61, "asymmetry": 0.79}, "C6": {"Vzz_1e21_V_per_m2": 3.51, "asymmetry": 0.23}, "C7": {"Vzz_1e21_V_per_m2": 3.42, "asymmetry": 0.18}, "C8": {"Vzz_1e21_V_per_m2": 4.82, "asymmetry": 0.38}, "C9": {"Vzz_1e21_V_per_m2": 3.6, "asymmetry": 0.25}, "C10": {"Vzz_1e21_V_per_m2": -3.76, "asymmetry": 0.78}, "O1": {"Vzz_1e21_V_per_m2": 10.2, "asymmetry": 0.07, "isotope": "17O", "quadrupole_coupling_size_MHz": 6.29, "highest_NQR_line_MHz": 1.89}, "O2": {"Vzz_1e21_V_per_m2": 11.0, "asymmetry": 0.37, "isotope": "17O", "quadrupole_coupling_size_MHz": 6.78, "highest_NQR_line_MHz": 1.98}, "O3": {"Vzz_1e21_V_per_m2": 10.1, "asymmetry": 0.12, "isotope": "17O", "quadrupole_coupling_size_MHz": 6.27, "highest_NQR_line_MHz": 1.88}, "O4": {"Vzz_1e21_V_per_m2": 10.8, "asymmetry": 0.42, "isotope": "17O", "quadrupole_coupling_size_MHz": 6.68, "highest_NQR_line_MHz": 1.94}, "Cl1": {"Vzz_1e21_V_per_m2": 12.5, "asymmetry": 0.14, "isotope": "35Cl", "quadrupole_coupling_size_MHz": 24.6, "highest_NQR_line_MHz": 12.4}, "Cl2": {"Vzz_1e21_V_per_m2": 11.2, "asymmetry": 0.57, "isotope": "35Cl", "quadrupole_coupling_size_MHz": 22.1, "highest_NQR_line_MHz": 11.6}, "Cl3": {"Vzz_1e21_V_per_m2": 11.5, "asymmetry": 0.05, "isotope": "35Cl", "quadrupole_coupling_size_MHz": 22.8, "highest_NQR_line_MHz": 11.4}, "Cl4": {"Vzz_1e21_V_per_m2": 13.7, "asymmetry": 0.09, "isotope": "35Cl", "quadrupole_coupling_size_MHz": 27.1, "highest_NQR_line_MHz": 13.6}}}, "structure": {"cell": {"a": 9.07, "b": 9.319, "c": 10.762, "alpha": 78.06, "beta": 65, "gamma": 71.87}, "sites": [["N", "2i", 0.0557, 0.0872, 0.3243], ["N", "2i", 0.309, 0.3525, 0.0941], ["H", "2i", 0.0049, 0.0453, 0.2743], ["H", "2i", 0.0425, 0.6282, 0.491], ["H", "2i", 0.0919, 0.5235, 0.1607], ["H", "2i", 0.162, 0.7429, 0.6061], ["H", "2i", 0.2166, 0.4168, 0.6581], ["H", "2i", 0.2103, 0.6387, 0.2768], ["H", "2i", 0.2303, 0.5658, 0.8045], ["H", "2i", 0.2562, 0.3071, 0.048], ["H", "2i", 0.2777, 0.9223, 0.2535], ["H", "2i", 0.3299, 0.7121, 0.8701], ["H", "2i", 0.4154, 0.0186, 0.364], ["H", "2i", 0.4664, 0.6746, 0.4337], ["H", "2i", 0.4707, 0.8154, 0.973], ["H", "2i", 0.518, 0.175, 0.4212], ["Cu", "2i", 0.1335, 0.1156, 0.8977], ["B", "2i", 0.2723, 0.2739, 0.5241], ["B", "2i", 0.4756, 0.4629, 0.7049], ["C", "2i", 0.032, 0.2706, 0.4564], ["C", "2i", 0.0366, 0.7895, 0.607], ["C", "2i", 0.1962, 0.2035, 0.4497], ["C", "2i", 0.2139, 0.0194, 0.3134], ["C", "2i", 0.2166, 0.4767, 0.1614], ["C", "2i", 0.2869, 0.0758, 0.3756], ["C", "2i", 0.2853, 0.5378, 0.224], ["C", "2i", 0.4501, 0.4721, 0.2158], ["C", "2i", 0.4583, 0.6553, 0.8584], ["C", "2i", 0.4678, 0.2852, 0.0824], ["O", "2i", 0.1629, 0.3734, 0.6177], ["O", "2i", 0.3082, 0.5056, 0.7272], ["O", "2i", 0.4135, 0.6321, 0.3921], ["O", "2i", 0.4418, 0.2484, 0.4885], ["Cl", "2i", 0.0028, 0.3063, 0.0473], ["Cl", "2i", 0.1203, 0.8841, 0.0945], ["Cl", "2i", 0.2595, 0.9739, 0.706], ["Cl", "2i", 0.3852, 0.131, 0.876]], "relaxed_in": "r²SCAN+rVV10", "starting_structure": "a measured one from the Crystallography Open Database"}, "ground_state": {"method": "r²SCAN+rVV10", "program": "dft", "energy_above_hull_meV_per_atom": 187, "magnetic_order": "ferromagnetic", "kind_of_order_is_decided_in_this_method": false}, "notes_on_the_results": {"notes": ["By Löwdin's projections, Cu's d orbitals hold 9.41 electrons, and dxy + dx²−y² − (dxz + dyz)/2 − dz² is −0.52, with z along the axis of Vzz. These counts move charge from anions to cations, so they compare only between sites with like neighbours, and to about 0.03 electron. A positive imbalance makes Vzz more positive, but uneven p orbitals, which aren't counted, often outweigh it.", "The remaining notes are on the crystal's structure and ground state.", "The magnetic order is undecided, since the lowest states are too close to rank with confidence."]}, "run_times": {"this_property": ["r²SCAN+rVV10 single point with electric field gradients (74 atoms, 48 k-points, spin-polarised): 97 s on 16 vCPUs (AMD EPYC).", "r²SCAN+rVV10 single point (74 atoms, 48 k-points, spin-polarised): 3.4 min on 16 vCPUs (Intel Xeon).", "Together these used 81 vCPU-minutes."]}}